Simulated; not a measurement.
{"formula": "C13H13ClN2O", "space_group": "P-1", "property": "refractive index and optical absorption", "method": {"name": "r²SCAN+rVV10 by independent particles, moved to HSE06's gap, without excitons, local fields, phonons or spin–orbit coupling", "program": "dft", "known_error": "In our tests on three crystals of molecules or rare-gas atoms the refractive index was 6 to 9% too high, partly because their relaxed cells are denser than the measured ones."}, "notes": ["Local fields, which are strong in a molecule or a molecular ion, would lower the index most along its bonds, and can halve the birefringence, though they hardly changed a carbonate's.", "The onsets rest on HSE06's gap, which is too narrow in such crystals, and leave out excitons, which lower a real edge and so take back much of that error, or reverse it. In our two tests, that gap lay 0.3 and 0.4 eV above the measured edge of absorption.", "Coordinates of k are in the reciprocal axes of the conventional cell.", "The remaining notes are on the crystal's structure and ground state.", "In a crystal of molecules, the gap in r²SCAN+rVV10 was typically 35 to 45% narrower than by G₀W₀ in our tests."], "caution": "Some of these results are doubtful; see the notes after them.", "values": {"refractive_index_at_long_wavelengths": 1.91, "electronic_permittivity": 3.66, "refractive_index_at_589_nm": 2.05, "refractive_index_at_589_nm_by_polarisation": {"at 43° from b": 1.56, "at 40° from c": 2.22, "at 37° from a": 2.28}, "birefringence_at_long_wavelengths": 0.584, "birefringence_at_589_nm": 0.717, "abbe_number": 5.5, "onset_of_direct_absorption_at_1_per_μm_eV": 2.77, "onset_above_band_gap_eV": 0.13, "onset_of_direct_absorption_at_10_per_μm_eV": 2.77, "direct_absorption_at_589_nm_per_μm": 0, "efficiency_of_an_ideal_solar_cell_0.5_μm_thick_by_direct_absorption_percent": 6.5}, "structure": {"cell": {"a": 7.659, "b": 8.763, "c": 9.653, "alpha": 111.29, "beta": 95.23, "gamma": 106.18}, "sites": [["C", "2i", 0.0096, 0.0656, 0.2953], ["C", "2i", 0.01, 0.316, 0.5781], ["C", "2i", 0.0131, 0.4383, 0.7222], ["C", "2i", 0.0199, 0.9387, 0.158], ["C", "2i", 0.1254, 0.4893, 0.2599], ["C", "2i", 0.1335, 0.731, 0.5483], ["C", "2i", 0.1353, 0.8589, 0.6929], ["C", "2i", 0.1503, 0.1221, 0.4263], ["C", "2i", 0.1633, 0.8726, 0.1517], ["C", "2i", 0.2687, 0.5343, 0.3843], ["C", "2i", 0.2721, 0.6522, 0.5256], ["C", "2i", 0.2963, 0.053, 0.418], ["C", "2i", 0.3025, 0.9305, 0.2824], ["H", "2i", 0.0868, 0.1081, 0.9439], ["H", "2i", 0.1257, 0.4727, 0.8165], ["H", "2i", 0.1263, 0.3963, 0.1493], ["H", "2i", 0.1711, 0.7762, 0.0458], ["H", "2i", 0.2452, 0.2741, 0.6566], ["H", "2i", 0.2839, 0.0085, 0.9129], ["H", "2i", 0.3645, 0.8464, 0.8121], ["H", "2i", 0.3753, 0.4742, 0.3668], ["H", "2i", 0.3827, 0.6841, 0.6205], ["H", "2i", 0.4024, 0.0998, 0.52], ["H", "2i", 0.4131, 0.8749, 0.2749], ["H", "2i", 0.425, 0.3065, 0.8962], ["H", "2i", 0.482, 0.4536, 0.8379], ["O", "2i", 0.426, 0.3275, 0.8034], ["N", "2i", 0.1454, 0.2424, 0.5614], ["N", "2i", 0.2679, 0.9063, 0.8132], ["Cl", "2i", 0.4432, 0.2706, 0.1054]], "relaxed_in": "r²SCAN+rVV10", "starting_structure": "a measured one from the Crystallography Open Database"}, "ground_state": {"method": "r²SCAN+rVV10", "program": "dft", "energy_above_hull_meV_per_atom": 134, "magnetic_order": "none"}, "notes_on_the_results": {"notes": ["Every transition is moved up by 0.59 eV, which makes the least direct gap 2.77 eV, as in HSE06. The band gap in HSE06 is 2.64 eV, and without phonons nothing is absorbed between the two.", "The transition across r²SCAN+rVV10's least direct gap, at the zone-boundary point k = (0.5, −0.5, 0.5), is weak: its Kane energy 2|p|²/m is 0.64 eV, as a mean over polarisations. The first transition at that point whose mean Kane energy is 1 eV or more lies 1.41 eV higher. But absorption is strong just above that gap, so the transition across the least direct gap doesn't describe the edge.", "Some polarisation reaches 1 per μm at 2.77 eV, but from 3.56 to 3.83 eV none does, and only at 4.22 eV do they all. The first polarisation lies at 47° from c and the last at 35° from c, 63° apart. In between, the strongest absorption falls back to 0.00 per μm, at 3.65 eV.", "Up to 10 eV, the mean ε₂, smoothed by 0.1 eV, has peaks of 2.1 at 3.2 eV, 8.3 at 4.5 eV, 2.8 at 5.8 eV and 2.2 at 6.6 eV.", "Sunlight (AM1.5G) offers 4.6 mA/cm² above the band gap of 2.64 eV, of which a film 500 nm thick on a mirror, with no reflection at its front, absorbs 3.0 by direct transitions. With only the radiative loss of a perfect absorber with that gap, a film's efficiency would be 6.5%.", "A weaker band lies below the main absorption, and the onset at 1 per μm may be either's."]}, "run_times": {"this_property": ["HSE06 single point with band energies (60 atoms, 3×3×3 k-mesh, bands at 8 k-points): 61 s on 32 vCPUs (Intel Xeon).", "r²SCAN+rVV10 single point with independent-particle optics (60 atoms, 36 k-points, 229 bands, k·p interpolation between the k-points): 67 s on 16 vCPUs (Intel Xeon).", "r²SCAN+rVV10 single point with independent-particle optics (60 atoms, 36 k-points, 1 k-point for the optics, 77 empty bands): 29 s on 16 vCPUs (Intel Xeon).", "Together these used 58 vCPU-minutes."]}}